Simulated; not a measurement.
{"film": "silicon-rich hydrogenated amorphous silicon nitride (SiN:H) with 13% H", "guest": "Mg", "charge": "0", "method": "Plane-wave PAW DFT in our DFT code, at Γ, in fixed periodic cells with one added atom of the guest. Many starts were proposed by a learned potential, and r²SCAN found every structure here, with a cutoff of 330 eV, coarse grids and a held total spin. Energies are single points at those structures, with a free spin and the program's search for lower electronic states, in r²SCAN, r²SCAN+rVV10 and PBEsol at 570 eV, and in HSE06 and DD-PBE0 at 510 eV. (The cutoffs are smooth, and the program's warnings quote their upper ends, 10% higher.) Another method may prefer another site, spin or path than r²SCAN's. DD-PBE0 is PBE0 with 1/ε∞ of exact exchange, here 0.25. A full shell with a wide gap was tested for a magnetic state only in r²SCAN. There is no spin–orbit coupling, and no thermal or zero-point term. A cell's highest filled and lowest empty Kohn–Sham levels are given where they lie at the guest, shifted for its images, which can put them outside the gap.", "cells": "The film is modelled by 5 periodic cells, with no surface, which were chosen from 12 for a low energy and a wide gap. Each was built from chosen groups, with no dangling bond, by Wooten, Winer and Weaire's bond switching on our own rough springs, at a chosen 2.6 g/cm³, so its chemistry is assumed, and a deposited film has more defects. The learned potential PET-MAD-S 1.6 then relaxed each, with or without a brief anneal, and kept whichever of 50 or more local disturbances lowered it, and r²SCAN+rVV10 relaxed it to zero stress. This record uses 2 of them.", "check_against_measurements": "This film and charge haven't been checked. In the method's main check, which it missed, singly charged ions' barriers in SiO₂ and As₂Se₃ were about a quarter too low. Six looser comparisons were from 56% too low to 31% too high, and four disputed or doubtful measurements were missed by factors of 2 to 9.", "known_errors": "Cells' barriers scatter by a median 21% of their mean. A missed chain leaves a barrier too high, and a missed site too low. Searched twice as hard from another seed, 11 barriers under 2.8 eV moved by a mean of 7% (37% at worst). Higher ones are usually too high: 11 moved by a mean of 12% (39% at worst), mostly downwards. The RPA, at r²SCAN's structures, differed from 113 full shells' barriers by a mean of 4%, and VASP's r²SCAN from 14 barriers by 1%. In cells four times as large, 9 barriers at charge +1 moved by a mean of 1.4%, and 3 other saddles weren't found again. Real films have rarer and deeper traps, and other defects, than a few small cells do.", "film_alone": {"atoms_in_a_cell": {"Si": 52, "N": 56, "H": 16}, "density_g_per_cm3": 2.63, "r²SCAN_permittivity_at_Γ_as_a_median_of_three_cells": {"static": 7.06, "optical": 4.07}, "gap_at_Γ_eV": {"r²SCAN": 2.62, "r²SCAN+rVV10": 2.59, "PBEsol": 2.21, "HSE06": 3.29, "DD-PBE0": 4.03}, "flaws_summed_over_these_cells": {"Si with 3 bonds": 2}}, "definitions": "A cell's barrier is the highest top on the lowest chain of hops found that takes the guest from its lowest site to a site at least 10 Å away, and counts from the lowest site. The search, in r²SCAN, pulled the guest from the low sites in many directions, ran elastic bands between some of them, converged the saddles that mattered, and relaxed to both sides of each. The other methods were run only at the first site and r²SCAN's one or two highest tops, so they can miss their own highest. It's that atom's own barrier, with no field and no other defect. The charge is the whole cell's, and the barrier has no correction for its images. The film's strain energy is that of its atoms as they stand, with the guest taken away, over the untouched film. Its lasting change compares the last site with the first, each emptied and relaxed. Two of the film's atoms count as bonded up to 0.33 Å over their covalent radii's sum, unless both are Si, Ge, B or P and they share two or more N, O or C neighbours. A bond is listed as broken or made only if their distance also changes by over 0.5 Å, and a metal's contacts with metals, Si or Ge aren't listed.", "this_charge's_mean_energy_over_the_stablest_at_mid-gap_eV": {"r²SCAN": 0.0, "HSE06": 0.0}, "mean_barrier_eV": {"r²SCAN": 2.93, "r²SCAN+rVV10": 2.9, "PBEsol": 2.65, "HSE06": 2.98, "DD-PBE0": 2.99}, "methods_spread_percent_of_r²SCAN's": 12, "methods_agree_on_the_cells'_order": true, "rates": {"about": "log₁₀ of the rate a second of such a move, from each method's mean barrier, with an assumed prefactor of 10¹³ a second, no field, and the film and the charge unchanged. An error of 0.2 eV is 1.5 powers of ten at 400 °C.", "100 °C": {"r²SCAN": -26.6, "r²SCAN+rVV10": -26.2, "PBEsol": -22.8, "HSE06": -27.2, "DD-PBE0": -27.4, "r²SCAN's_slowest_and_fastest_cells": [-30.6, -22.6]}, "400 °C": {"r²SCAN": -8.9, "r²SCAN+rVV10": -8.7, "PBEsol": -6.8, "HSE06": -9.3, "DD-PBE0": -9.4, "r²SCAN's_slowest_and_fastest_cells": [-11.2, -6.7]}}, "by_cell": {"cell 1": {"search": "11 paths that a learned potential proposed, 263 pulls (38 of them drawing together atoms of the film that had lost a bond) and 19 bands met 186 sites and 58 converged saddles, in 16,100 force calls, of which the last 4,625 gained little or nothing.", "barrier_eV": {"r²SCAN": 2.64, "r²SCAN+rVV10": 2.64, "PBEsol": 2.44, "HSE06": 2.69, "DD-PBE0": 2.71}, "r²SCAN": {"lowest_site": {"film's_bonds_changed": {"broken": {"Si–N": 2}, "made": {"Si–N": 1}}, "neighbours_Å": "H 2.00, N 2.06, H 2.19, N 2.36, Si 2.50", "cell's_moment_μB": 0, "film's_strain_energy_eV": 2.71, "atoms_within_3.6_Å_of_the_guest_xyz": "H 1.75 -0.33 -0.92; N -0.77 -0.85 -1.71; H 0.80 1.78 0.99; N 0.45 -2.31 0.04; Si -2.05 -0.18 1.41; Si 1.93 -1.81 -0.73; Si -1.00 -2.42 -1.06; H 2.27 1.60 -1.36; Si -3.32 0.68 -0.28; Si -0.79 -0.32 -3.30"}, "highest_top": {"distance_from_the_lowest_site_Å": 4.3, "film's_bonds_changed_since_then": {"broken": {"Si–N": 1}, "made": {"Si–N": 1}}, "neighbours_Å": "N 1.91, H 1.98, H 1.99, N 2.47, Si 2.59, N 2.62", "cell's_moment_μB": 0, "film's_strain_energy_eV": 4.62, "atoms_within_3.6_Å_of_the_guest_xyz": "N 0.56 0.47 -1.76; H -1.54 -1.25 -0.03; H -1.69 1.05 0.10; N 2.09 1.30 0.22; Si -2.55 -0.13 -0.31; Si 2.14 0.12 1.46; N 0.74 0.41 2.48; H -0.97 -1.45 1.99; H 0.39 0.10 -2.68; Si 2.18 0.76 -1.49; N 2.12 -1.52 0.92; H -0.25 -1.72 -2.41; Si -0.84 -0.24 2.84; N -2.74 -0.06 -1.94; N -2.30 0.66 2.55"}, "hops": [{"top_eV": 0.98, "neighbours_at_the_top_Å": "H 2.13, N 2.45, Si 2.54", "next_site_eV": 0.47, "neighbours_there_Å": "N 2.25, N 2.27, H 2.28, N 2.31, Si 2.51, N 2.55", "guest_moves_Å": 3.0, "film's_largest_move_Å": 1.5, "lesser_sites_passed": 1}, {"top_eV": 2.64, "neighbours_at_the_top_Å": "N 1.91, H 1.98, H 1.99, N 2.47, Si 2.59, N 2.62", "next_site_eV": 1.48, "neighbours_there_Å": "H 1.97, N 1.98, N 2.25, N 2.41, N 2.70", "guest_moves_Å": 7.9, "film's_largest_move_Å": 1.0, "lesser_sites_passed": 3}, {"top_eV": 2.26, "neighbours_at_the_top_Å": "H 2.20, N 2.27, N 2.49, N 2.65, N 2.68", "next_site_eV": 1.84, "neighbours_there_Å": "H 1.95, H 2.02, N 2.20, N 2.25, N 2.27", "guest_moves_Å": 2.8, "film's_largest_move_Å": 1.1, "lesser_sites_passed": 2}, {"top_eV": 2.59, "neighbours_at_the_top_Å": "H 1.78, N 2.08, N 2.21", "next_site_eV": 1.17, "neighbours_there_Å": "H 1.73, N 2.16, N 2.32, N 2.61", "guest_moves_Å": 2.6, "film's_largest_move_Å": 1.7, "lesser_sites_passed": 1}, {"top_eV": 2.27, "neighbours_at_the_top_Å": "H 1.70, H 2.17, N 2.37, N 2.58", "next_site_eV": 1.15, "neighbours_there_Å": "H 1.86, H 2.02, N 2.05, N 2.32, N 2.58", "guest_moves_Å": 5.8, "film's_largest_move_Å": 4.6, "lesser_sites_passed": 5}, {"top_eV": 1.55, "neighbours_at_the_top_Å": "H 1.72, N 1.98, N 2.00", "next_site_eV": 1.46, "neighbours_there_Å": "H 1.81, N 2.01, N 2.09, N 2.32", "guest_moves_Å": 2.0, "film's_largest_move_Å": 0.4}], "film's_bonds_changed_at_the_end": {"broken": {"Si–N": 2, "Si–H": 1}, "made": {"Si–H": 1, "Si–N": 2, "Si–Si": 1}}, "lasting_change_in_the_film_eV": 0.95}}, "cell 2": {"search": "7 paths that a learned potential proposed, 222 pulls (39 of them drawing together atoms of the film that had lost a bond) and 10 bands met 115 sites and 23 converged saddles, in 11,302 force calls, of which the last 7,402 gained little or nothing.", "barrier_eV": {"r²SCAN": 3.23, "r²SCAN+rVV10": 3.16, "PBEsol": 2.87, "HSE06": 3.26, "DD-PBE0": 3.27}, "r²SCAN": {"lowest_site": {"film's_bonds_changed": {"broken": {"N–H": 1}}, "neighbours_Å": "H 1.80, N 1.95, N 2.13, N 2.21", "cell's_moment_μB": 0, "film's_strain_energy_eV": 5.07, "atoms_within_3.6_Å_of_the_guest_xyz": "H -0.44 -0.80 1.55; N 1.35 1.40 -0.14; N -0.84 -0.65 -1.85; N -1.66 1.18 0.87; Si -2.19 -0.47 1.47; Si -0.18 -2.26 -1.93; N -0.55 -2.93 -0.38; Si 1.43 2.35 1.23; Si 1.60 2.04 -1.65; N 1.28 0.75 -2.74; Si -0.85 2.26 2.02; Si -0.26 0.33 -3.23; Si -2.19 -2.45 0.10; Si -2.74 1.90 -0.36; N 1.52 -2.12 -2.11; Si -2.59 -0.73 -2.08; H 0.81 -0.73 3.40; N -3.38 0.44 -1.15"}, "highest_top": {"distance_from_the_lowest_site_Å": 2.3, "film's_bonds_changed_since_then": "none", "neighbours_Å": "H 1.86, N 2.19", "cell's_moment_μB": 0, "film's_strain_energy_eV": 3.31, "atoms_within_3.6_Å_of_the_guest_xyz": "H 0.23 1.78 -0.49; N -1.32 -1.11 -1.35; H -0.80 -1.43 1.78; H 1.59 -1.36 1.73; H 2.68 0.34 -0.43; H -0.10 1.22 2.47; Si -1.00 -0.39 -2.93; Si -3.00 -0.59 -0.89; N 0.70 -0.31 -3.11; Si -1.66 -2.59 1.34; Si -1.09 -2.86 -1.45; N 0.54 3.20 -1.11; N 0.65 1.37 3.14; Si -3.17 1.45 0.41; H 1.77 -3.03 0.09; H 2.18 2.65 0.86; N -1.68 1.16 -2.91; N -0.75 -3.49 0.15"}, "hops": [{"top_eV": 3.23, "neighbours_at_the_top_Å": "H 1.86, N 2.19", "next_site_eV": 1.34, "neighbours_there_Å": "H 2.05, N 2.07, N 2.24, N 2.46, N 2.46", "guest_moves_Å": 4.3, "film's_largest_move_Å": 2.5, "lesser_sites_passed": 1}, {"top_eV": 1.93, "neighbours_at_the_top_Å": "H 1.84, H 2.04, H 2.04, N 2.19, N 2.56", "next_site_eV": 0.1, "neighbours_there_Å": "H 1.86, N 2.04, N 2.15, N 2.18, N 2.38", "guest_moves_Å": 3.4, "film's_largest_move_Å": 1.8, "lesser_sites_passed": 2}, {"top_eV": 3.09, "neighbours_at_the_top_Å": "H 1.85, H 2.14, N 2.17, H 2.17, N 2.70, Si 2.88", "next_site_eV": 1.09, "neighbours_there_Å": "H 1.89, H 1.94, H 1.97, N 2.07, H 2.16, Si 2.45", "guest_moves_Å": 2.5, "film's_largest_move_Å": 1.8}, {"top_eV": 3.12, "neighbours_at_the_top_Å": "H 1.83, H 1.89, H 1.99, N 2.12, H 2.18, N 2.54, Si 2.60", "next_site_eV": 1.45, "neighbours_there_Å": "H 1.80, H 1.88, H 1.95, N 2.02, N 2.35", "guest_moves_Å": 1.1, "film's_largest_move_Å": 1.8}, {"top_eV": 3.13, "neighbours_at_the_top_Å": "N 1.95, N 2.06, Si 2.28, Si 2.39, Si 2.57", "next_site_eV": 1.03, "neighbours_there_Å": "N 2.15, N 2.29, H 2.30, Si 2.60", "guest_moves_Å": 4.7, "film's_largest_move_Å": 0.2, "lesser_sites_passed": 1}, {"top_eV": 2.89, "neighbours_at_the_top_Å": "H 1.84, N 2.15, H 2.18, N 2.31", "next_site_eV": 0.27, "neighbours_there_Å": "H 1.90, N 2.14, N 2.26, N 2.42, Si 2.51", "guest_moves_Å": 2.9, "film's_largest_move_Å": 2.7, "lesser_sites_passed": 2}], "film's_bonds_changed_at_the_end": {"broken": {"Si–H": 1}, "made": {"Si–H": 1, "N–H": 1}}, "lasting_change_in_the_film_eV": -0.29}}}, "doubts": ["Some of these results are doubtful; see the notes after them."], "notes_on_the_results": {"doubts": ["In cell 1 the guest leaves the film damaged, so a lower way probably exists, which may be a collective one."]}, "run_times": ["further relaxations at one charge, in r²SCAN at the searches' cutoff, in our DFT code, 2 runs (125 atoms): 1,307 to 2,502 s each on 8 vCPUs (AMD EPYC, Intel Xeon).", "a stretch of the search for hops, in r²SCAN at the searches' cutoff, in our DFT code, 7 runs (125 atoms): 7 to 9,163 s each on 16 vCPUs (AMD EPYC, Intel Xeon).", "searches for saddles and their ends with a learned potential, and not DFT, 4 runs (125 atoms): 432 to 792 s each on one shared H100.", "saddles from proposed paths, in r²SCAN at the searches' cutoff, in our DFT code, 2 runs (125 atoms): 1,561 to 5,241 s each on 8 vCPUs (AMD EPYC).", "bands that could complete a lower chain, in r²SCAN at the searches' cutoff, in our DFT code (125 atoms): 62 s on one H100.", "single points in r²SCAN, with the search for lower states, in our DFT code, 8 runs (124 to 125 atoms): 133 to 810 s each on 8 vCPUs (AMD EPYC, Intel Xeon).", "single points in r²SCAN, then r²SCAN+rVV10, then PBEsol, with the search for lower states, in our DFT code, 6 runs (125 atoms): 83 to 282 s each on 8 vCPUs (AMD EPYC, Intel Xeon).", "single points in HSE06, then DD-PBE0, with the search for lower states, in our DFT code, 6 runs (125 atoms): 15 to 34 s each on one H100.", "relaxations of the film with the guest taken out, in r²SCAN at the searches' cutoff, in our DFT code, 2 runs (124 atoms): 377 to 663 s each on 4 vCPUs (AMD EPYC, Intel Xeon)."]}